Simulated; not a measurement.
{"formula": "Ti5IrZn4", "space_group": "P4/mmm", "property": "Mössbauer parameters", "of": {"nucleus": "193Ir"}, "method": {"name": "r²SCAN", "program": "dft", "known_error": "These runs use's own PAW data, which differ from the ground state's."}, "notes": ["Spin–orbit coupling is left out, which can move the gradients at and beside Ir. In our tests it moved some heavy elements' by next to nothing, and Bi's in Bi₂Se₃ by over half."], "structure": {"cell": {"a": 3.119, "c": 15.543}, "sites": [["Ti", "1a", 0, 0, 0], ["Ti", "2g", 0, 0, 0.2009], ["Ti", "2g", 0, 0, 0.4019], ["Ir", "1d", 0.5, 0.5, 0.5], ["Zn", "2h", 0.5, 0.5, 0.1001], ["Zn", "2h", 0.5, 0.5, 0.3005]], "relaxed_in": "r²SCAN", "starting_structure": "a calculated one from the Alexandria database"}, "values": {"sites": {"Ir": {"isomer_shift_mm_per_s": 1.68, "quadrupole_splitting_mm_per_s": -2.59, "Vzz_1e21_V_per_m2": -16.8, "asymmetry": 0, "Vzz_axis": "along c"}}}, "ground_state": {"method": "r²SCAN", "program": "dft", "energy_above_hull_meV_per_atom": 60, "magnetic_order": "none"}, "notes_on_the_results": {"notes": ["The parameters are for atoms at rest. Velocities are for the γ ray of 73 keV. The splitting has the sign of eQVzz, for the ground level's tabulated quadrupole moment Q of +751 mb (Stone, IAEA, INDC(NDS)-0833, 2021).", "By Löwdin's projections in the DFT code, Ir's d orbitals hold 8.02 electrons, and dxy + dx²−y² − (dxz + dyz)/2 − dz² is +0.01, with z along the axis of Vzz. These counts move charge from anions to cations, so they compare only between sites with like neighbours, and to about 0.03 electron. A positive imbalance makes Vzz more positive, but uneven p orbitals, which aren't counted, often outweigh it.", "The isomer shift is against Ir metal, from the density at the nucleus by a straight line that is fitted to the measured shifts of 7 sites. So few sites make the known error itself unsure, and five of them are complex ions, which we calculated in salts of our own choice."]}, "run_times": {"this_property": ["r²SCAN single point with electric field gradients (10 atoms, 2,646 k-points): 2.1 min on 4 vCPUs (Intel Xeon).", "r²SCAN single point with electric field gradients on a coarser k-mesh as a check (10 atoms, 1,200 k-points): 66 s on 4 vCPUs (Intel Xeon).", "r²SCAN single point (10 atoms, 576 k-points): 30 s on 4 vCPUs (AMD EPYC).", "Together these used 15 vCPU-minutes."]}}